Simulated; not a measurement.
{"formula": "Cu3Ag", "space_group": "P2_1/m", "property": "electric field gradients and quadrupole couplings", "method": {"name": "r²SCAN", "program": "dft", "known_error": "In our tests on 74 crystals, 83 quadrupole couplings of various elements lay typically 10% from the measured ones, and within 25% four times in five, though small ones can be far off."}, "notes": ["The gradients are for atoms at rest. Vzz is the tensor's principal value of largest size. A coupling is the size of eQVzz/h, for the isotope's tabulated quadrupole moment Q (Stone, IAEA, INDC(NDS)-0833, 2021). A site's number counts its element's sites in the structure's order."], "caution": "Some of these results are doubtful; see the notes after them.", "values": {"sites": {"Cu1": {"Vzz_1e21_V_per_m2": -0.37, "asymmetry": 0.72, "Vzz_axis": "at 37° to its shortest bond (to Cu)", "isotope": "63Cu", "quadrupole_coupling_size_MHz": 1.97, "highest_NQR_line_MHz": 1.07}, "Cu2": {"Vzz_1e21_V_per_m2": 0.34, "asymmetry": 0.58, "Vzz_axis": "at 55° to its shortest bond (to Cu)", "isotope": "63Cu", "quadrupole_coupling_size_MHz": 1.8, "highest_NQR_line_MHz": 0.95}, "Cu3": {"Vzz_1e21_V_per_m2": -0.25, "asymmetry": 0.35, "Vzz_axis": "at 38° to its shortest bond (to Cu)", "isotope": "63Cu", "quadrupole_coupling_size_MHz": 1.35, "highest_NQR_line_MHz": 0.689}, "Ag": {"Vzz_1e21_V_per_m2": -1.08, "asymmetry": 0.39}}}, "structure": {"cell": {"a": 6.388, "b": 2.721, "c": 6.753, "beta": 117.99}, "sites": [["Cu", "2e", 0.0262, 0.25, 0.3595], ["Cu", "2e", 0.335, 0.25, 0.8546], ["Cu", "2e", 0.6106, 0.25, 0.4213], ["Ag", "2e", 0.7809, 0.25, 0.8693]], "relaxed_in": "r²SCAN", "starting_structure": "a calculated one from the Open Quantum Materials Database"}, "ground_state": {"method": "r²SCAN", "program": "dft", "energy_above_hull_meV_per_atom": 85, "magnetic_order": "none"}, "notes_on_the_results": {"notes": ["At Cu1, a coarser mesh of k-points changes the gradient by 8%.", "At Cu2, a coarser mesh of k-points changes the gradient by 9%.", "At Cu3, a coarser mesh of k-points changes the gradient by 9%.", "By Löwdin's projections, Cu1's d orbitals hold 9.82 electrons, and dxy + dx²−y² − (dxz + dyz)/2 − dz² is +0.01, with z along the axis of Vzz; Cu2's d orbitals hold 9.82 electrons, and dxy + dx²−y² − (dxz + dyz)/2 − dz² is −0.01, with z along the axis of Vzz; Cu3's d orbitals hold 9.82 electrons, and dxy + dx²−y² − (dxz + dyz)/2 − dz² is 0.00, with z along the axis of Vzz. These counts move charge from anions to cations, so they compare only between sites with like neighbours, and to about 0.03 electron. A positive imbalance makes Vzz more positive, but uneven p orbitals, which aren't counted, often outweigh it.", "At Ag, a coarser mesh of k-points may change the gradient by up to a quarter, or by 0.04 × 10²¹ V/m² where it is small.", "The remaining notes are on the crystal's structure and ground state.", "The crystal's relaxation moved far from the starting structure.", "Another structure of this formula, one from OQMD in space group P4/nmm, lies 28 meV per atom below the crystal."]}, "run_times": {"this_property": ["r²SCAN single point with electric field gradients, 2 runs (8 atoms): 35 s (1,872 k-points) and 60 s (3,840 k-points) on 16 vCPUs (AMD EPYC).", "r²SCAN single point (8 atoms, 840 k-points): 18 s on 16 vCPUs (AMD EPYC).", "Together these used 30 vCPU-minutes."]}}